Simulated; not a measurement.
{"formula": "La2Ni7", "space_group": "P6_3/mmc", "property": "electric field gradients and quadrupole couplings", "method": {"name": "r²SCAN", "program": "our DFT code", "known_error": "In our tests on 74 crystals, none a known magnet or with a U, 83 quadrupole couplings lay typically 10% from the measured ones, but small ones can be far off, and in four salts with nearly degenerate d orbitals Fe's Mössbauer splittings were mostly 1.6 to 3 times too large."}, "notes": ["The gradients are for atoms at rest. Vzz is the tensor's principal value of largest size. A coupling is the size of eQVzz/h, for the isotope's tabulated quadrupole moment Q (Stone, IAEA, INDC(NDS)-0833, 2021). A site's number counts its element's sites in the structure's order.", "The gradients are those of the magnetic state, whose order, uneven filling of the orbitals or slight distortion can give a site a gradient or an asymmetry that the structure's symmetry forbids. Where it makes a site's atoms differ, the largest is given. An NQR line leaves out the hyperfine field of that order, which would split it.", "The remaining notes are on the crystal's structure and ground state.", "r²SCAN can give a metal moments that are too large, or that the real one lacks, and can choose the wrong order."], "caution": "Some of these results are doubtful; see the notes after them.", "structure": {"cell": {"a": 4.99, "c": 24.479}, "sites": [["La", "4f", "1/3", "2/3", 0.0308], ["La", "4f", "1/3", "2/3", 0.174], ["Ni", "2a", 0, 0, 0], ["Ni", "4e", 0, 0, 0.1693], ["Ni", "4f", "1/3", "2/3", 0.6684], ["Ni", "6h", 0.833, 0.666, 0.25], ["Ni", "12k", 0.1659, 0.3318, 0.5881]], "relaxed_in": "r²SCAN", "starting_structure": "a measured one from the Crystallography Open Database"}, "values": {"sites": {"La1": {"Vzz_1e21_V_per_m2": -1.09, "asymmetry": 0.0, "Vzz_axis": "along c", "isotope": "139La", "quadrupole_coupling_size_MHz": 5.44, "highest_NQR_line_MHz": 1.17}, "La2": {"Vzz_1e21_V_per_m2": 11.3, "asymmetry": 0.0, "Vzz_axis": "along c", "isotope": "139La", "quadrupole_coupling_size_MHz": 56.2, "highest_NQR_line_MHz": 12.0}, "Ni1": {"Vzz_1e21_V_per_m2": -4.86, "asymmetry": 0.0, "isotope": "61Ni", "quadrupole_coupling_size_MHz": 19.0, "highest_NQR_line_MHz": 9.52}, "Ni2": {"Vzz_1e21_V_per_m2": -0.79, "asymmetry": 0.0, "isotope": "61Ni", "quadrupole_coupling_size_MHz": 3.08, "highest_NQR_line_MHz": 1.54}, "Ni3": {"Vzz_1e21_V_per_m2": -1.3, "asymmetry": 0.0, "isotope": "61Ni", "quadrupole_coupling_size_MHz": 5.1, "highest_NQR_line_MHz": 2.55}, "Ni4": {"Vzz_1e21_V_per_m2": -2.67, "asymmetry": 0.58, "isotope": "61Ni", "quadrupole_coupling_size_MHz": 10.5, "highest_NQR_line_MHz": 5.51}, "Ni5": {"Vzz_1e21_V_per_m2": 4.28, "asymmetry": 0.87, "isotope": "61Ni", "quadrupole_coupling_size_MHz": 16.8, "highest_NQR_line_MHz": 9.39}}}, "ground_state": {"method": "r²SCAN", "program": "our DFT code", "energy_above_hull_meV_per_atom": 0, "magnetic_order": "ferromagnetic", "kind_of_order_is_decided_in_this_method": false}, "notes_on_the_results": {"notes": ["The gradient at Ni1, Ni2, Ni3, Ni4 and Ni5 is less sure than the known error says. In our repeats of gradients over 0.3 × 10²¹ V/m² that passed our other checks, our DFT code's and VASP's sizes differed by over a quarter at 17 of 48 sites of Ni and 12 of 44 of Ir, against 4% of all others.", "At Ni1, Ni2, Ni3, Ni4 and Ni5, a coarser mesh of k-points may change the gradient by up to a quarter, or by 0.04 × 10²¹ V/m² where it is small.", "Where the asymmetry is near 1, Vzz's sign and axis say little.", "The remaining notes are on the crystal's structure and ground state.", "The magnetic order is undecided, since the lowest states are too close to rank with confidence."]}, "run_times": {"this_property": ["Our DFT code, r²SCAN single point with electric field gradients, 2 runs (36 atoms, spin-polarised): 3.6 min (162 k-points) and 5.2 min (363 k-points) on 16 vCPUs (Intel Xeon)."]}}